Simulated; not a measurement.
{"formula": "CaAgAs", "space_group": "P-62m", "property": "phonon-limited electrical resistivity", "method": {"name": "An attempt at harmonic phonons and their coupling to the electrons by linear response in r²SCAN, without spin–orbit coupling", "program": "dft", "known_error": "In our tests it gave 0.35 to 1.6 times the measured resistivities of 37 compounds, and typically 0.85 times."}, "caution": "The crystal's structure or ground state is in some doubt; see the notes after the results.", "structure": {"cell": {"a": 7.205, "c": 4.28}, "sites": [["Ca", "3f", 0.413, 0, 0], ["Ag", "3g", 0.7498, 0, 0.5], ["As", "1a", 0, 0, 0], ["As", "2d", "1/3", "2/3", 0.5]], "relaxed_in": "r²SCAN", "starting_structure": "a measured one from the Crystallography Open Database"}, "values": {"resistivity_300K_microohm_cm": null}, "ground_state": {"method": "r²SCAN", "program": "dft", "energy_above_hull_meV_per_atom": 0, "magnetic_order": "none"}, "notes_on_the_results": {"notes": ["No value is given. On its mesh of k-points, and without spin–orbit coupling, r²SCAN gives it a gap of about 0.3 eV, so the linear response wasn't started. The crystal may be a semiconductor, or a semimetal whose small pockets that mesh misses.", "The remaining notes are on the crystal's structure and ground state.", "The ground state's bands, in r²SCAN, touch or overlap only slightly, and that functional can close a real gap."]}, "run_times": {"this_property": ["r²SCAN single point, 3 runs (9 atoms): from 10 s (225 k-points) to 17 s (360 k-points) on 4 vCPUs (AMD EPYC), summing to 39 s.", "r²SCAN relaxation (9 atoms, 112 k-points, 2 steps): 14 s on 4 vCPUs (AMD EPYC).", "Together these used 3.5 vCPU-minutes."]}}